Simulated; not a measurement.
{"formula": "SrSe", "space_group": "Fm-3m", "property": "the elastic constants, and the bulk, shear and Young's moduli", "method": {"name": "small strains, starting from the crystal as relaxed in optB88-vdW", "program": "VASP 6.6.1", "run_in": "optB88-vdW", "as_run": ["VASP strained the relaxed crystal, in optB88-vdW."], "in_general": "The cell is strained slightly along each independent direction, its atoms are relaxed, and the elastic constants are read from the stresses, in the ground state's own method and magnetic order. The moduli are Hill's means for a dense polycrystal at 0 K. They say how a perfect crystal gives at first, and nothing of when it yields or breaks. Our DFT code, VASP or ABINIT gives the forces and stresses, and our own scripts fit the constants to them. Outside our DFT code they also relax the atoms, and they correct VASP's stress for its cutoff."}, "notes": ["VASP strained the relaxed crystal, in optB88-vdW."], "structure": {"cell": {"a": 6.261}, "sites": [["Sr", "4a", 0, 0, 0], ["Se", "4b", 0.5, 0.5, 0.5]], "relaxed_in": "optB88-vdW", "starting_structure": "a measured one from the Crystallography Open Database"}, "values": {"bulk_modulus_in_GPa": 45, "shear_modulus_in_GPa": 29, "Young's_modulus_in_GPa": 72}, "notes_on_the_results": {"notes": ["Elastic constants in GPa (atoms relaxed under strains of about 1%): C₁₁ = 105, C₁₂ = 14.3, C₄₄ = 21.4.", "A polycrystal, by Hill's mean: bulk modulus 44.7 GPa, shear modulus 29.1 GPa, Young's modulus 71.8 GPa, Poisson's ratio 0.23."]}, "run_times": {"this_calculation": ["The learned potential PET-OMat, finite-difference Hessian to precondition DFT's relaxation, 2 runs (2 atoms): 1 s each on 4 vCPUs (AMD EPYC).", "VASP, optB88-vdW relaxation in a fixed cell for the elastic constants, 2 runs (2 atoms, 7×7×7 k-mesh, 1 step): 16 to 18 s each on 16 vCPUs (AMD EPYC).", "Together these used 9.2 vCPU-minutes."]}}